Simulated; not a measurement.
{"formula": "Sr3Lu2O6", "space_group": "I4/mmm", "property": "relaxed structure and formation energy", "method": {"name": "r²SCAN", "program": "dft", "known_error": "On oxides and halides in our tests, it missed measured formation enthalpies by 0.07 eV per atom and volumes by 1% on average. Its competing phases and elements may have used any of our builds. Put on one zero, their energies agreed within 0.13 meV per atom in nine of ten, but about one magnetic run in fifty ended in another state."}, "notes": ["A learned potential took the relaxation's first steps, and DFT finished it. No distortion of lower symmetry was looked for, except any that an order of spins or orbitals brings, so the crystal may be unstable against one.", "The hull is built from a list of measured and predicted phases of these elements, in the same method. Most of those were relaxed by a learned potential and then loosely by DFT, which in a few left the potential's cell as it was.", "A label such as Sr1 counts that element's sites, in the structure's order.", "The formation energy is relative to fcc Sr (ferromagnetic in r²SCAN, unlike the real metal; the moments lower that metal by about 8 meV per Sr atom), hcp Lu (ferromagnetic in r²SCAN, unlike the real metal; the moments lower that metal by about 25 meV per Lu atom) and O₂ molecules.", "Our list of phases has no other structure of this formula, so none was compared.", "The gap in r²SCAN is typically 20 to 30% too narrow, by our tests."], "values": {"formation_energy_eV_per_atom": -3.269, "energy_above_hull_meV_per_atom": 125, "cohesive_energy_eV_per_atom": 6.1, "band_gap_eV": 3.13, "gap_is_direct": false, "least_direct_gap_eV": 3.15, "density_g_per_cm3": 6.55, "volume_Å3_per_atom": 16.35, "magnetic_order": "none", "dimensions_of_bonding": 3, "is_polar": false, "nearest_neighbours_Å": {"Lu–O": 2.05, "Sr–O": 2.35}, "neighbours": {"Sr1": "8 O at 2.67 Å [SrO₈ cube]", "Sr2": "9 O (1 at 2.35, 4 at 2.94 and 4 at 3.01 Å)", "Lu": "5 O (1 at 2.05 and 4 at 2.15 Å) [LuO₅ square pyramid]", "O1": "1 Lu at 2.05 Å and 5 Sr (1 at 2.35 and 4 at 3.01 Å)", "O2": "2 Lu at 2.15 Å (158° apart) and 4 Sr (2 at 2.67 and 2 at 2.94 Å)"}, "shortest_distances_of_other_pairs_Å": {"Sr–Lu": 3.41, "Sr–Sr": 3.68}, "lowest_mixture_of_other_formulas": [{"formula": "SrLu2O4", "space_group": "Pnma", "share_of_atoms": 0.636, "formation_energy_eV_per_atom": -3.634, "structure_is_from": "the Materials Project"}, {"formula": "SrO", "space_group": "Fm-3m", "share_of_atoms": 0.364, "formation_energy_eV_per_atom": -2.976, "structure_is_from": "the Materials Project"}], "energy_above_that_mixture_meV_per_atom": 125}, "structure": {"cell": {"a": 4.215, "c": 20.238}, "sites": [["Sr", "2a", 0, 0, 0], ["Sr", "4e", 0, 0, 0.1819], ["Lu", "4e", 0, 0, 0.3996], ["O", "4e", 0, 0, 0.2982], ["O", "8g", 0, 0.5, 0.0806]], "relaxed_in": "r²SCAN", "before_relaxation": {"source": "a guess, made by putting other elements into a structure that a learned potential had relaxed, and scaling its cell", "space_group": "I4/mmm", "cell": {"a": 4.17, "c": 20.561}, "sites": [["Sr", "2a", 0, 0, 0], ["Sr", "4e", 0, 0, 0.181], ["Lu", "4e", 0, 0, 0.3984], ["O", "4e", 0, 0, 0.3012], ["O", "8g", 0, 0.5, 0.0827]]}}, "notes_on_the_results": {"notes": ["Through its 8 O, Sr1 shares faces with 2 Sr, edges with 4 Sr and 8 Lu, and corners with 8 Sr. Through its 9 O, Sr2 shares faces with 5 Sr and 4 Lu, edges with 4 Sr, and corners with 8 Sr and 1 Lu. Through its 5 O, Lu shares faces with 4 Sr, edges with 4 Sr, and corners with 1 Sr and 4 Lu (Lu–O–Lu 158°).", "No moments survive from a start with parallel spins.", "The band gap is indirect, from the zone-boundary point k = (0, 0, 1) to Γ. The least direct gap lies at Γ. Here k is in the reciprocal axes of the conventional cell."]}, "run_times": {"relaxation_and_ground_state": ["The learned potential PET-MAD, first guess at the structure, which DFT may not use (11 atoms): 10 s on 4 vCPUs (AMD EPYC).", "r²SCAN single point, 2 runs (11 atoms): 8 s (64 k-points, spin-polarised) and 9 s (243 k-points) on 4 vCPUs (AMD EPYC).", "r²SCAN relaxation (11 atoms, 64 k-points, 7 steps): 11 s on 4 vCPUs (AMD EPYC).", "r²SCAN single point with band energies, 2 runs (11 atoms, 64 k-points): 7 s (bands at 6 k-points) and 10 s (bands at 52 k-points) on 4 vCPUs (AMD EPYC).", "Together these used 3.7 vCPU-minutes."]}}